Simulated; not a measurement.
{"material": "ZrO2 with Ge on 9.38% of the cation sites, stress-free", "series": ["Fluorite oxides with 3 Ge on cation sites, in a cell of 32 formula units, stress-free: the host changes", "ZrO2 with 3 X on cation sites, in a cell of 32 formula units, stress-free: the element X changes", "ZrO2 with n Ge on cation sites, in a cell of 32 formula units, stress-free: the number n changes"], "method": "Plane-wave PAW DFT in our DFT code, with static nuclei, in a neutral periodic cell of 32 formula units, Zr29Ge3O64. Structures were searched with the learned potential PET-MAD, which also proposed the steps, and relaxed on r²SCAN+rVV10's forces at the k-point (¼, ¼, ¼). Values in r²SCAN, PBEsol and LDA are each relaxed again in that functional, on its own lattice, and HSE06's are single points on the r²SCAN+rVV10 structures. Energies, gaps and charges are taken on four k-points that include Γ, after a search for lower electronic states, which also tries spin in the main method, and in the others if the gap is narrow. A gap is between the last filled and the first empty level there, a defect's included. The smooth cutoff is centred at 570 eV, or 510 eV in HSE06. The cell's edges are free and its angles held. The polar phase's long axis is a, its polar and spacer layers alternate along b, and its polar axis is c. Space groups are those of the pure oxides. The starting state was tested for a plateau by relaxing its atoms further, towards 0.001 eV/Å, and then its cell if they moved, and any fall of over 0.5 meV per formula unit was kept. The reversed states and any minimum on a route weren't tested so. The cations are in one fixed quasi-random arrangement. Coordinations are Hoppe's effective ones, with their weighted bond lengths. The dopants' and vacancies' sites aren't searched again in the reversed state, so it can differ in energy. Uniform reversal is a climbing elastic band on which the rows of anions along c are held in step, as is the ions' net shift along a and b. The atoms are otherwise free. A barrier is its top over the starting state. That top wasn't tested for a second unstable direction, so a lower way may lie beside it. The polarisation is half the charge that a reversal moves along c, by Berry phases. Those phases, and the images' and the reversed state's energies, are at (¼, ¼, ¼). The steepest slope is the field along c at which the band's own path would run downhill throughout. Nothing is relaxed in a field, so it only estimates the intrinsic coercive field. Real films switch by nuclei and moving walls, at lower fields. The free path holds no atoms, and its barrier depends on the cell's size. It was searched with PET-MAD, on which its way between the saddles rests. The other methods have only the saddle that is highest in the main one.", "known_errors": ["The checks against measurements give mean differences, for r²SCAN+rVV10 unless another method is named. Our marks were set beforehand. A value's is in brackets, and changes between compositions or stresses have to be within 50% of their size, with 80% going the right way.", "The polarisation by the tetragonal route, against spontaneous ones inferred from Y-doped HfO2 films: 12% off on 3 values (mark 20%). This met our marks.", "That polarisation, against √3 times the remanent one of (111) HfO2 films with Ce, Y or Zr: 2.1 times as large on 5 values (mark 20%); the changes are 46% off; 2 of 2 go the right way. This missed our marks. A remanent value counts only the part of a film that is polar and switches.", "The steepest slope of a uniform reversal's energy against its polarisation, on the route where it's least, against the coercive fields along c of (111) HfO2 films with Ce, Y or Zr: 7.7 times as large on 5 values (mark 50%). This missed our marks. Films switch by nuclei and moving walls.", "Barriers have no measured values. Other dopants weren't checked, nor the effects of vacancies or strain.", "VASP's r²SCAN+rVV10 differs by 4% on 22 barriers (of 74 meV per formula unit on average).", "In undoped crystals, on 24 barriers (of 106 meV per formula unit on average), the differences from the RPA are 5% for r²SCAN+rVV10, 7% for r²SCAN, 5% for PBEsol, 9% for LDA and 12% for HSE06.", "The free path is searched twice, the second time harder, and the lower sound one is kept. ", "Our DFT code warns that the Berry phases' mesh is coarse, but 2×2×4 k-points changed 15 polarisations by 0.3% at most.", "Another quasi-random arrangement of the dopants changed 48 uniform barriers by 11% on average, and 37 meV per formula unit at most."], "doubts": ["Some of these results are doubtful; see the notes after them."], "starting_state": {"r²SCAN+rVV10": {"a_b_c_A": [5.306, 5.025, 5.066], "volume_per_cation_site_A3": 33.77, "by_element": {"Ge": {"coordination": 5.3, "bond_A": 1.897, "bader_charge_e": 2.53}, "Zr": {"coordination": 6.3, "bond_A": 2.129, "bader_charge_e": 2.69}, "O": {"coordination": 3.1, "bond_A": 2.098, "bader_charge_e": -1.34}}, "mean_anion_shifts_from_fluorite_A": {"tetragonal_along_a": 0.394, "polar_along_c": 0.199, "antipolar_along_c": 0.238}}, "gap_eV": {"r²SCAN+rVV10": 4.43, "HSE06": 5.57}}, "uniform_reversal": {"by the tetragonal structure": {"motion": "The threefold oxygens go back through their fluorite sites, and the same layers end polar.", "no_band_to_a_reversed_state": "In r²SCAN+rVV10 the reversed state relaxed to a structure nearer to the tetragonal phase. It ended 0.19 Å rms from the pure tetragonal phase, with 0 atoms over 0.7 Å from its sites, and 7% of the way to the monoclinic phase.", "barrier_to_the_tetragonal_phase_meV_per_formula_unit": {"r²SCAN+rVV10": 2.1, "HSE06": 1.8}, "r²SCAN+rVV10": {"tetragonal_minimum": "yes", "anions'_mean_travel_against_the_cations_A": 0.2, "effective_charge_of_an_anion_over_that_travel_e": -1.95, "images": {"charge_switched_uC_per_cm2": [0.0, 4.4, 7.4, 15.3, 22.3, 29.5, 37.0], "energy_meV_per_formula_unit": [0.0, 1.4, 2.1, -4.4, -17.1, -30.4, -36.4], "largest_force_left_eV_per_A": 0.03}}, "top": {"r²SCAN+rVV10": {"a_b_c_A": [5.293, 5.04, 5.067], "volume_per_cation_site_A3": 33.79, "by_element": {"Ge": {"coordination": 4.7, "bond_A": 1.86, "bader_charge_e": 2.52}, "Zr": {"coordination": 6.2, "bond_A": 2.126, "bader_charge_e": 2.69}, "O": {"coordination": 3.0, "bond_A": 2.089, "bader_charge_e": -1.34}}, "mean_anion_shifts_from_fluorite_A": {"tetragonal_along_a": 0.375, "polar_along_c": 0.156, "antipolar_along_c": 0.175}}, "gap_eV": {"r²SCAN+rVV10": 4.54, "HSE06": 5.68}}}, "with the layers changing roles": {"motion": "The spacer layers turn polar as the polar ones turn into spacers. Halfway is the Pbcn structure, or the tetragonal one where the antipolar shift vanishes.", "barrier_meV_per_formula_unit": {"r²SCAN+rVV10": 3.7, "PBEsol": 7.1, "LDA": 5.0, "HSE06": 4.2}, "polarisation_uC_per_cm2": {"r²SCAN+rVV10": 36.4, "PBEsol": 39.2, "LDA": 41.4}, "steepest_slope_as_a_field_there_and_back_MV_per_cm": {"r²SCAN+rVV10": [5.7, 6.2], "PBEsol": [4.9, 5.1], "LDA": [6.8, 6.9]}, "reversed_state's_energy_meV_per_formula_unit": {"r²SCAN+rVV10": -1.0, "PBEsol": -0.9, "LDA": -0.8}, "antipolar_shift_near_halfway_A": {"r²SCAN+rVV10": 0.01, "PBEsol": 0.02, "LDA": 0.02}, "r²SCAN+rVV10": {"note": "A structure on the way lies below both polar states, so they're only metastable against it.", "anions'_mean_travel_against_the_cations_A": 0.393, "effective_charge_of_an_anion_over_that_travel_e": -1.95, "images": {"charge_switched_uC_per_cm2": [0.0, 10.0, 15.8, 26.7, 32.6, 36.2, 37.1, 40.8, 46.4, 52.8, 58.6, 65.8, 72.7], "energy_meV_per_formula_unit": [0.0, 3.8, 1.9, -10.9, -17.1, -18.8, -19.0, -17.5, -11.6, -4.1, 1.0, 1.3, -1.0], "largest_force_left_eV_per_A": 0.07}}, "top": {"r²SCAN+rVV10": {"a_b_c_A": [5.291, 5.042, 5.064], "volume_per_cation_site_A3": 33.78, "by_element": {"Ge": {"coordination": 4.8, "bond_A": 1.868, "bader_charge_e": 2.52}, "Zr": {"coordination": 6.2, "bond_A": 2.125, "bader_charge_e": 2.69}, "O": {"coordination": 3.0, "bond_A": 2.089, "bader_charge_e": -1.34}}, "mean_anion_shifts_from_fluorite_A": {"tetragonal_along_a": 0.37, "polar_along_c": 0.141, "antipolar_along_c": 0.162}}, "gap_eV": {"r²SCAN+rVV10": 4.56, "HSE06": 5.7}}}, "across the cation planes": {"motion": "The threefold oxygens go on through a plane of cations, by the Pbcm structure. That moves charge the opposite way to the other two routes.", "barrier_meV_per_formula_unit": {"r²SCAN+rVV10": 163.1, "PBEsol": 158.2, "LDA": 149.1, "HSE06": 204.7}, "polarisation_uC_per_cm2": {"r²SCAN+rVV10": 84.0, "PBEsol": 81.7, "LDA": 81.5}, "steepest_slope_as_a_field_there_and_back_MV_per_cm": {"r²SCAN+rVV10": [17.1, 18.0], "PBEsol": [16.9, 17.5], "LDA": [16.9, 17.5]}, "reversed_state's_energy_meV_per_formula_unit": {"r²SCAN+rVV10": -0.9, "PBEsol": -0.6, "LDA": -0.5}, "r²SCAN+rVV10": {"anions'_mean_travel_against_the_cations_A": 0.876, "effective_charge_of_an_anion_over_that_travel_e": -2.02, "images": {"charge_switched_uC_per_cm2": [0.0, 9.1, 19.8, 33.5, 48.9, 64.5, 81.0, 101.8, 119.6, 135.4, 148.8, 159.2, 168.0], "energy_meV_per_formula_unit": [0.0, 6.9, 34.6, 83.9, 123.0, 151.1, 163.2, 149.1, 118.7, 78.1, 28.7, 4.8, -0.9], "largest_force_left_eV_per_A": 0.05}}, "top": {"r²SCAN+rVV10": {"a_b_c_A": [5.252, 4.962, 4.996], "volume_per_cation_site_A3": 32.55, "by_element": {"Ge": {"coordination": 5.3, "bond_A": 1.925, "bader_charge_e": 2.48}, "Zr": {"coordination": 6.3, "bond_A": 2.132, "bader_charge_e": 2.67}, "O": {"coordination": 3.0, "bond_A": 2.093, "bader_charge_e": -1.33}}, "mean_anion_shifts_from_fluorite_A": {"tetragonal_along_a": 0.364, "polar_along_c": 0.612, "antipolar_along_c": 0.616}}, "gap_eV": {"r²SCAN+rVV10": 3.86, "HSE06": 4.99}}}}, "easiest_uniform_route": {"r²SCAN+rVV10": "with the layers changing roles", "PBEsol": "with the layers changing roles", "LDA": "with the layers changing roles", "HSE06": "with the layers changing roles"}, "lowest_free_path_found": {"search": "PET-MAD relaxed 8 paths, towards 2 reversed states. The one that was kept, by its r²SCAN+rVV10 top, began as the route with the layers changing roles, taken as a moving front. It has 1 high summit in PET-MAD, of which r²SCAN+rVV10 refined 1.", "barrier_meV_per_formula_unit": {"r²SCAN+rVV10": 0.9, "r²SCAN": 0.5, "PBEsol": 2.5, "LDA": 1.6, "HSE06": 0.7}, "PET-MAD": {"deepest_well_on_the_way_under_both_polar_states_meV_per_formula_unit": 30}, "r²SCAN+rVV10": {"barrier_eV_per_cell": 0.03, "barrier_over_the_lowest_uniform_one": 0.24, "rows_of_oxygen_at_the_top": {"under a fifth of the way": 13, "on their way": 3, "over four fifths of the way": 0}}, "top": {"r²SCAN+rVV10": {"a_b_c_A": [5.296, 5.034, 5.07], "volume_per_cation_site_A3": 33.79, "by_element": {"Ge": {"coordination": 5.0, "bond_A": 1.873, "bader_charge_e": 2.52}, "Zr": {"coordination": 6.2, "bond_A": 2.126, "bader_charge_e": 2.69}, "O": {"coordination": 3.0, "bond_A": 2.091, "bader_charge_e": -1.34}}, "mean_anion_shifts_from_fluorite_A": {"tetragonal_along_a": 0.379, "polar_along_c": 0.16, "antipolar_along_c": 0.187}}, "gap_eV": {"r²SCAN+rVV10": 4.53, "HSE06": 5.67}}}, "changes": {"from": "ZrO2, stress-free", "the barrier to uniform reversal with the layers changing roles, in meV per formula unit": "Not compared, as the two cases' bands pass by different structures halfway.", "the barrier to uniform reversal across the cation planes, in meV per formula unit": {"r²SCAN+rVV10": 34.0, "PBEsol": 23.4, "LDA": 18.4, "HSE06": 40.9, "methods_agree_on_the_sign": "yes among these, but there is no value in r²SCAN"}, "the barrier on the lowest free path found, in meV per formula unit": {"r²SCAN+rVV10": -41.3, "r²SCAN": -40.3, "PBEsol": -39.1, "LDA": -36.7, "HSE06": -40.2, "methods_agree_on_the_sign": "yes", "note": "The two paths lead to different reversed states, by different routes, which the methods can rank differently. The two paths differ in kind, as only one has its rows in step at its top."}, "the polarisation that reverses across the cation planes, in μC/cm²": {"r²SCAN+rVV10": 17.5, "PBEsol": 15.5, "LDA": 15.4, "methods_agree_on_the_sign": "yes among these, but there is no value in r²SCAN"}}, "r²SCAN+rVV10_structure_at_the_top_with_the_layers_changing_roles": {"cell_A": [[10.583, 0.0, 0.0], [0.0, 10.084, 0.0], [0.0, 0.0, 10.128]], "fractional_positions": {"Ge": "0.0206 0.9928 0.0048; 0.2235 0.5010 0.2542; 0.5223 0.4947 0.5111", "Zr": "0.0150 0.0094 0.5015; 0.9907 0.2363 0.2414; 0.9872 0.2406 0.7575; 0.0130 0.5064 0.0056; 0.0025 0.5048 0.5042; 0.9880 0.7534 0.2558; 0.9937 0.7536 0.7603; 0.2465 0.0125 0.2541; 0.2420 0.9973 0.7564; 0.2665 0.2590 0.0163; 0.2556 0.2546 0.5075; 0.2341 0.5020 0.7495; 0.2686 0.7423 0.9989; 0.2537 0.7357 0.4877; 0.4994 0.0037 0.0083; 0.5058 0.0049 0.5016; 0.4969 0.2618 0.2685; 0.4857 0.2463 0.7532; 0.5165 0.5103 0.0001; 0.4903 0.7411 0.2564; 0.4852 0.7372 0.7376; 0.7358 0.0007 0.2498; 0.7315 0.0089 0.7553; 0.7555 0.2461 0.9997; 0.7662 0.2406 0.4998; 0.7441 0.4998 0.2559; 0.7456 0.5109 0.7533; 0.7579 0.7522 0.0050; 0.7599 0.7526 0.5115", "O": "0.1527 0.1442 0.1355; 0.1085 0.1450 0.3825; 0.1459 0.1358 0.6352; 0.0829 0.1137 0.8873; 0.0867 0.3971 0.1656; 0.1779 0.4113 0.4059; 0.0815 0.3886 0.6513; 0.1654 0.3878 0.9059; 0.1611 0.6263 0.1338; 0.0900 0.6402 0.3834; 0.1443 0.6357 0.6285; 0.1088 0.6338 0.8812; 0.0779 0.9028 0.1502; 0.1635 0.8942 0.3990; 0.0805 0.8974 0.6584; 0.1637 0.8867 0.9091; 0.4020 0.1368 0.1378; 0.3569 0.1256 0.3857; 0.3932 0.1053 0.6368; 0.3421 0.1188 0.8886; 0.3318 0.3870 0.1715; 0.4278 0.3666 0.4317; 0.3249 0.3459 0.6719; 0.4223 0.3569 0.9163; 0.4147 0.6428 0.1041; 0.3275 0.6213 0.3385; 0.4014 0.6003 0.5982; 0.3587 0.6125 0.8636; 0.3355 0.8785 0.1404; 0.4091 0.8584 0.4025; 0.3260 0.8422 0.6526; 0.4158 0.8614 0.8914; 0.6497 0.1345 0.1295; 0.6077 0.1303 0.3788; 0.6398 0.1414 0.6283; 0.5925 0.1364 0.8819; 0.5868 0.3955 0.1570; 0.6661 0.3858 0.4096; 0.5744 0.4054 0.6589; 0.6710 0.3997 0.9061; 0.6545 0.6349 0.1346; 0.5815 0.6106 0.3845; 0.6457 0.6353 0.6271; 0.6087 0.6442 0.8761; 0.5797 0.8927 0.1577; 0.6593 0.8833 0.4023; 0.5808 0.8917 0.6533; 0.6680 0.9040 0.9163; 0.9083 0.1001 0.1044; 0.8597 0.1131 0.3676; 0.8938 0.1148 0.6222; 0.8362 0.1377 0.8588; 0.8349 0.3469 0.1589; 0.9203 0.3555 0.4016; 0.8313 0.3602 0.6529; 0.9189 0.3645 0.9068; 0.9029 0.6111 0.1363; 0.8436 0.6171 0.3859; 0.8973 0.6192 0.6356; 0.8587 0.6261 0.8830; 0.8271 0.8473 0.1686; 0.9155 0.8594 0.4145; 0.8296 0.8561 0.6701; 0.9214 0.8747 0.9195"}}, "notes_on_the_results": {"doubts": ["The cell that is listed as the polar phase is strongly distorted, and lies 26% of the way to the tetragonal phase. The other energies count from it.", "In r²SCAN, the reversed state of the route with the layers changing roles relaxed to a structure nearer to the tetragonal phase. It ended 0.21 Å rms from the pure tetragonal phase, with 0 atoms over 0.7 Å from its sites, and 5% of the way to the monoclinic phase.", "In r²SCAN+rVV10 the band with the layers changing roles passes through a structure 18 meV per formula unit below both polar states. The barrier that is given counts from the start, and the climb out of that structure is larger.", "In r²SCAN, the reversed state of the route across the cation planes relaxed to a structure nearer to the tetragonal phase. It ended 0.21 Å rms from the pure tetragonal phase, with 0 atoms over 0.7 Å from its sites, and 5% of the way to the monoclinic phase.", "In PET-MAD the free path passes through a structure 30 meV per formula unit below both polar states. The barrier that is given counts from the start, and the climb out of that structure is larger."]}, "run_times": ["tighter r²SCAN+rVV10 relaxations of the phases in our DFT code, 12 runs (96 atoms): 81 to 209 s each on 8 vCPUs (Intel Xeon).", "one route's r²SCAN+rVV10 relaxations and elastic bands in our DFT code, with starts and steps from PET-MAD, 3 runs (96 atoms): 997 to 1,509 s each on 4 vCPUs (AMD EPYC).", "a search for paths with PET-MAD, and its r²SCAN+rVV10 saddles in our DFT code (96 atoms): 690 s on 8 vCPUs (AMD EPYC).", "a search for paths with PET-MAD, and its r²SCAN+rVV10 saddles in our DFT code (96 atoms): 715 s on 16 vCPUs (AMD EPYC).", "r²SCAN+rVV10 single points in our DFT code, with a search for lower electronic states and Bader charges (96 atoms): 830 s on 8 vCPUs (AMD EPYC).", "the phases, bands and saddle relaxed again in r²SCAN, in our DFT code, with steps from PET-MAD (96 atoms): 700 s on 4 vCPUs (AMD EPYC).", "tighter r²SCAN relaxations of the phases in our DFT code (96 atoms): 175 s on 8 vCPUs (AMD EPYC).", "r²SCAN single points in our DFT code, with a search for lower electronic states (96 atoms): 235 s on 8 vCPUs (AMD EPYC).", "the phases, bands and saddle relaxed again in PBEsol, in our DFT code, with steps from PET-MAD (96 atoms): 1,255 s on 4 vCPUs (AMD EPYC).", "tighter PBEsol relaxations of the phases in our DFT code (96 atoms): 223 s on 8 vCPUs (AMD EPYC).", "PBEsol single points in our DFT code, with a search for lower electronic states (96 atoms): 80 s on 8 vCPUs (AMD EPYC).", "the phases, bands and saddle relaxed again in LDA, in our DFT code, with steps from PET-MAD (96 atoms): 1,011 s on 4 vCPUs (AMD EPYC).", "tighter LDA relaxations of the phases in our DFT code (96 atoms): 88 s on 8 vCPUs (AMD EPYC).", "LDA single points in our DFT code, with a search for lower electronic states (96 atoms): 81 s on 8 vCPUs (AMD EPYC).", "HSE06 single points in our DFT code, with a search for lower electronic states (96 atoms): 56 s on one H200.", "r²SCAN+rVV10 single points in our DFT code, with a search for lower electronic states and Berry phases (96 atoms): 957 s on 8 vCPUs (AMD EPYC).", "PBEsol single points in our DFT code, with a search for lower electronic states and Berry phases (96 atoms): 188 s on 8 vCPUs (AMD EPYC).", "LDA single points in our DFT code, with a search for lower electronic states and Berry phases (96 atoms): 174 s on 8 vCPUs (AMD EPYC).", "r²SCAN+rVV10 single points in our DFT code, with a search for lower electronic states, 2 runs (96 atoms): 116 to 121 s each on 8 vCPUs (AMD EPYC)."]}